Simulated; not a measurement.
{"formula": "KTiVF6", "space_group": "C2/c", "property": "altermagnetism and spin splitting", "method": {"name": "r²SCAN+U (U = 1.4 eV on Ti and 1 eV on V)", "program": "dft", "known_error": "Its classing of a given order agreed with a second analysis for all 137 antiferromagnets in our tests, so it is as sure as the calculated order and structure."}, "notes": ["The remaining notes are on the crystal's structure and ground state.", "The crystal's structure is within 0.1 Å of space group P-31c.", "In our tests on five chlorides and bromides, the gap in r²SCAN with a U was up to 1.5 eV too narrow. We have tested no fluoride, whose gap may be several eV too narrow.", "r²SCAN+U can choose the wrong magnetic order, or give one to a crystal that really has none.", "With a U, an order of the d orbitals can distort a crystal far more than it really does."], "structure": {"cell": {"a": 5.47, "b": 9.54, "c": 11.116, "beta": 90}, "sites": [["K", "4a", 0, 0, 0], ["Ti", "4e", 0, 0.334, 0.25], ["V", "4e", 0, 0.6678, 0.25], ["F", "8f", 0.1296, 0.4932, 0.1552], ["F", "8f", 0.171, 0.1884, 0.1553], ["F", "8f", 0.192, 0.1824, 0.6526]], "relaxed_in": "r²SCAN+U (U = 1.4 eV on Ti and 1 eV on V)", "starting_structure": "a calculated one from the Alexandria database"}, "values": {"is_altermagnet": false, "largest_spin_moment_within_a_sphere_μB": 2.27}, "ground_state": {"method": "r²SCAN+U", "program": "dft", "energy_above_hull_meV_per_atom": 44, "magnetic_order": "antiferromagnetic"}, "notes_on_the_results": {"notes": ["In the calculated order, spins are parallel out to 3.16 Å, and opposed in all of the Ti–V pairs at 3.19 Å. The real crystal's pattern can be another.", "It isn't an altermagnet, since a translation takes one spin's atoms to the other's, which makes the two spins' bands the same at every k-point. None of the orders that were searched is one.", "The remaining notes are on the crystal's structure and ground state.", "The crystal's relaxation began in space group P-31c with 18 atoms in the primitive cell, and didn't keep that symmetry."]}}